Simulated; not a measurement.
{"material": "amorphous CaZrO₃ on GaN", "family": "amorphous insulators on GaN and silicon carbide", "design": {"channel": "GaN", "host": "Ca", "guest": "Zr", "share": 0.5, "nitrogen": 0}, "what": "one periodic stack of amorphous CaZrO₃ and GaN(0001), with two interfaces", "formula": "Ca22Ga120Zr22H18N120O75", "method": "Quenched from the melt with the learned potential PET-MAD, and partly relaxed in r²SCAN with the channel's inner planes held. The barriers use this stack's line-up, HSE06 edges for the channel, and dielectric-dependent PBE0 edges for the vibrating glass. The channel is two mirrored halves, whose backs are capped with hydrogen and face each other across a gap.", "check_against_measurements": {"summary": "Barriers for holes were compared with 18 photoemission values from three groups, mostly of simple oxides on GaN. A change of insulator within one group's values was 0.63 eV off, against 1.03 eV for predicting no change, but among the metal oxides alone it was hardly better than predicting no change. Barriers for electrons failed the same check (1.6 eV off, no better than no change), and oxynitrides, the interface's own dipole and the other properties are unchecked.", "properties": {"barrier for holes": {"bar": "missed, with an error in a change of 0.63 eV, where 0.5 was allowed and predicting no change gives 1.03", "least_change_taken_as_resolved": "0.65 eV"}}, "failed": {"barrier for electrons": "an error in a change of 1.63 eV, against a bar of 0.50 and 1.60 for predicting no change"}}, "known_limit": "Against 12 measured cases on GaN and SiC, ten of this method's conduction edges were within about 0.8 eV, as often high as low. MgO's was about 3 eV too low, and that of an oxide of Al and Ti 1.5 eV too high. So a change in the barrier for electrons between insulators was no better than predicting none.", "caveats": ["By our own rule, a cell is partly crystallised if its cations' strongest Bragg peak is over half a perfect crystal's. Glassy ones have 0.15 to 0.4 of it, and some lie between.", "The hybrid's gaps of these glasses can miss those of real films by about 2 eV either way. Silica's is 9.9 eV against a measured 8.9 (Afanas'ev and Stesmans, 2000), and MgO's barriers on GaN are 2.3 eV for holes and 0.1 for electrons, against a measured 1.2 and 2.8 (Supardan and colleagues, 2019)."], "against_photoemission": "This very pair wasn't compared. In the check's ZrO₂ on GaN, the insulator's conduction edge over the channel's valence edge is 0.32 eV below one group's measured value, and the barrier for holes is 0.75 eV above one group's measured value. This design may miss by another amount.", "quench_ps": 14.1, "partly_crystallised": false, "strongest_bragg_peak_of_the_cations": 0.282, "barriers_ev": {"electrons": 1.918, "holes": 0.779}, "r2scan_gap_at_one_k_point_ev": 2.217, "largest_force_left_ev_angstrom": 0.027, "structure_from_learned_potential": {"lattice_angstrom": [[9.567, 5.524, 0.0], [-9.567, 5.524, 0.0], [0.0, 0.0, 48.608]], "sites_fractional": [["Ga", 0.9974, 0.5046, 0.5778], ["Ga", 0.1619, 0.8298, 0.5768], ["Ga", 0.0018, 0.9994, 0.5752], ["Ga", 0.1664, 0.3333, 0.5771], ["Ga", 0.3302, 0.6676, 0.5793], ["Ga", 0.3372, 0.1684, 0.5771], ["Ga", 0.4961, 0.4994, 0.5799], ["Ga", 0.6669, 0.8365, 0.5786], ["Ga", 0.4974, 0.9996, 0.5674], ["Ga", 0.6694, 0.3361, 0.5774], ["Ga", 0.8262, 0.6692, 0.5761], ["Ga", 0.8383, 0.1692, 0.5789], ["N", 0.1658, 0.6657, 0.564], ["N", 0.3287, 0.9977, 0.5634], ["N", 0.1703, 0.1687, 0.5633], ["N", 0.332, 0.5028, 0.5651], ["N", 0.4973, 0.8314, 0.564], ["N", 0.5021, 0.3356, 0.5645], ["N", 0.6595, 0.6677, 0.5643], ["N", 0.8339, 0.0024, 0.5642], ["N", 0.6687, 0.166, 0.5638], ["N", 0.8322, 0.5038, 0.5637], ["N", 0.9979, 0.8309, 0.563], ["N", 0.9993, 0.3372, 0.565], ["Ga", 0.1667, 0.6659, 0.524], ["Ga", 0.3299, 0.9998, 0.5225], ["Ga", 0.1672, 0.1674, 0.5236], ["Ga", 0.3337, 0.5004, 0.5247], ["Ga", 0.4997, 0.8297, 0.5231], ["Ga", 0.5005, 0.3345, 0.5243], ["Ga", 0.6651, 0.6662, 0.5242], ["Ga", 0.833, 0.0003, 0.5241], ["Ga", 0.6701, 0.1694, 0.5229], ["Ga", 0.8338, 0.501, 0.5238], ["Ga", 0.9993, 0.8326, 0.5233], ["Ga", 0.0003, 0.3342, 0.5243], ["N", 0.0, 0.5, 0.5106], ["N", 0.1667, 0.8333, 0.5106], ["N", 0.0, 0.0, 0.5106], ["N", 0.1667, 0.3333, 0.5106], ["N", 0.3333, 0.6667, 0.5106], ["N", 0.3333, 0.1667, 0.5106], ["N", 0.5, 0.5, 0.5106], ["N", 0.6667, 0.8333, 0.5106], ["N", 0.5, 0.0, 0.5106], ["N", 0.6667, 0.3333, 0.5106], ["N", 0.8333, 0.6667, 0.5106], ["N", 0.8333, 0.1667, 0.5106], ["Ga", 0.0, 0.5, 0.4704], ["Ga", 0.1667, 0.8333, 0.4704], ["Ga", 0.0, 0.0, 0.4704], ["Ga", 0.1667, 0.3333, 0.4704], ["Ga", 0.3333, 0.6667, 0.4704], ["Ga", 0.3333, 0.1667, 0.4704], ["Ga", 0.5, 0.5, 0.4704], ["Ga", 0.6667, 0.8333, 0.4704], ["Ga", 0.5, 0.0, 0.4704], ["Ga", 0.6667, 0.3333, 0.4704], ["Ga", 0.8333, 0.6667, 0.4704], ["Ga", 0.8333, 0.1667, 0.4704], ["N", 0.1667, 0.6667, 0.4572], ["N", 0.3333, 1.0, 0.4572], ["N", 0.1667, 0.1667, 0.4572], ["N", 0.3333, 0.5, 0.4572], ["N", 0.5, 0.8333, 0.4572], ["N", 0.5, 0.3333, 0.4572], ["N", 0.6667, 0.6667, 0.4572], ["N", 0.8333, 1.0, 0.4572], ["N", 0.6667, 0.1667, 0.4572], ["N", 0.8333, 0.5, 0.4572], ["N", 0.0, 0.8333, 0.4572], ["N", 1.0, 0.3333, 0.4572], ["Ga", 0.1667, 0.6667, 0.4169], ["Ga", 0.3333, 1.0, 0.4169], ["Ga", 0.1667, 0.1667, 0.4169], ["Ga", 0.3333, 0.5, 0.4169], ["Ga", 0.5, 0.8333, 0.4169], ["Ga", 0.5, 0.3333, 0.4169], ["Ga", 0.6667, 0.6667, 0.4169], ["Ga", 0.8333, 1.0, 0.4169], ["Ga", 0.6667, 0.1667, 0.4169], ["Ga", 0.8333, 0.5, 0.4169], ["Ga", 0.0, 0.8333, 0.4169], ["Ga", 1.0, 0.3333, 0.4169], ["N", 0.0, 0.5, 0.4038], ["N", 0.1667, 0.8333, 0.4038], ["N", 0.0, 0.0, 0.4038], ["N", 0.1667, 0.3333, 0.4038], ["N", 0.3333, 0.6667, 0.4038], ["N", 0.3333, 0.1667, 0.4038], ["N", 0.5, 0.5, 0.4038], ["N", 0.6667, 0.8333, 0.4038], ["N", 0.5, 0.0, 0.4038], ["N", 0.6667, 0.3333, 0.4038], ["N", 0.8333, 0.6667, 0.4038], ["N", 0.8333, 0.1667, 0.4038], ["Ga", 0.0, 0.5, 0.3635], ["Ga", 0.1667, 0.8333, 0.3635], ["Ga", 0.0, 0.0, 0.3635], ["Ga", 0.1667, 0.3333, 0.3635], ["Ga", 0.3333, 0.6667, 0.3635], ["Ga", 0.3333, 0.1667, 0.3635], ["Ga", 0.5, 0.5, 0.3635], ["Ga", 0.6667, 0.8333, 0.3635], ["Ga", 0.5, 0.0, 0.3635], ["Ga", 0.6667, 0.3333, 0.3635], ["Ga", 0.8333, 0.6667, 0.3635], ["Ga", 0.8333, 0.1667, 0.3635], ["N", 0.1667, 0.6667, 0.3503], ["N", 0.3333, 1.0, 0.3503], ["N", 0.1667, 0.1667, 0.3503], ["N", 0.3333, 0.5, 0.3503], ["N", 0.5, 0.8333, 0.3503], ["N", 0.5, 0.3333, 0.3503], ["N", 0.6667, 0.6667, 0.3503], ["N", 0.8333, 1.0, 0.3503], ["N", 0.6667, 0.1667, 0.3503], ["N", 0.8333, 0.5, 0.3503], ["N", 0.0, 0.8333, 0.3503], ["N", 1.0, 0.3333, 0.3503], ["H", 0.3333, 1.0, 0.3293], ["H", 0.1667, 0.1667, 0.3293], ["H", 0.3333, 0.5, 0.3293], ["H", 0.5, 0.8333, 0.3293], ["H", 0.6667, 0.6667, 0.3293], ["H", 0.6667, 0.1667, 0.3293], ["H", 0.8333, 0.5, 0.3293], ["H", 0.0, 0.8333, 0.3293], ["H", 1.0, 0.3333, 0.3293], ["Ga", 0.0096, 0.5032, 0.9998], ["Ga", 0.1714, 0.8373, 0.0062], ["Ga", 0.0042, 0.9979, 0.9988], ["Ga", 0.1621, 0.3233, 0.9982], ["Ga", 0.3404, 0.6652, 0.9967], ["Ga", 0.3461, 0.193, 0.9986], ["Ga", 0.4891, 0.4817, 0.9997], ["Ga", 0.6754, 0.8367, 0.9986], ["Ga", 0.5052, 0.0019, 0.9973], ["Ga", 0.6757, 0.3364, 0.001], ["Ga", 0.8312, 0.6624, 0.002], ["Ga", 0.8345, 0.1689, 0.0004], ["N", 0.1763, 0.6716, 0.0127], ["N", 0.3383, 0.0106, 0.01], ["N", 0.1694, 0.1635, 0.013], ["N", 0.3282, 0.4947, 0.0123], ["N", 0.5044, 0.8345, 0.0114], ["N", 0.5145, 0.3351, 0.0161], ["N", 0.6596, 0.6601, 0.0118], ["N", 0.8396, 0.0024, 0.0132], ["N", 0.6672, 0.1656, 0.0134], ["N", 0.8428, 0.5019, 0.0138], ["N", 0.0006, 0.8313, 0.0136], ["N", 0.0023, 0.3351, 0.0133], ["Ga", 0.1681, 0.6653, 0.0536], ["Ga", 0.3369, 0.0044, 0.0529], ["Ga", 0.167, 0.1666, 0.0529], ["Ga", 0.3322, 0.4991, 0.0525], ["Ga", 0.5006, 0.8333, 0.0521], ["Ga", 0.5019, 0.3338, 0.0547], ["Ga", 0.6643, 0.6655, 0.0528], ["Ga", 0.834, 0.0004, 0.0531], ["Ga", 0.6668, 0.1665, 0.0532], ["Ga", 0.8343, 0.4994, 0.0537], ["Ga", 0.999, 0.8338, 0.0542], ["Ga", 0.0006, 0.3333, 0.0532], ["N", 0.0, 0.5, 0.0666], ["N", 0.1667, 0.8333, 0.0666], ["N", 0.0, 0.0, 0.0666], ["N", 0.1667, 0.3333, 0.0666], ["N", 0.3333, 0.6667, 0.0666], ["N", 0.3333, 0.1667, 0.0666], ["N", 0.5, 0.5, 0.0666], ["N", 0.6667, 0.8333, 0.0666], ["N", 0.5, 0.0, 0.0666], ["N", 0.6667, 0.3333, 0.0666], ["N", 0.8333, 0.6667, 0.0666], ["N", 0.8333, 0.1667, 0.0666], ["Ga", 0.0, 0.5, 0.1069], ["Ga", 0.1667, 0.8333, 0.1069], ["Ga", 0.0, 0.0, 0.1069], ["Ga", 0.1667, 0.3333, 0.1069], ["Ga", 0.3333, 0.6667, 0.1069], ["Ga", 0.3333, 0.1667, 0.1069], ["Ga", 0.5, 0.5, 0.1069], ["Ga", 0.6667, 0.8333, 0.1069], ["Ga", 0.5, 0.0, 0.1069], ["Ga", 0.6667, 0.3333, 0.1069], ["Ga", 0.8333, 0.6667, 0.1069], ["Ga", 0.8333, 0.1667, 0.1069], ["N", 0.1667, 0.6667, 0.12], ["N", 0.3333, 1.0, 0.12], ["N", 0.1667, 0.1667, 0.12], ["N", 0.3333, 0.5, 0.12], ["N", 0.5, 0.8333, 0.12], ["N", 0.5, 0.3333, 0.12], ["N", 0.6667, 0.6667, 0.12], ["N", 0.8333, 1.0, 0.12], ["N", 0.6667, 0.1667, 0.12], ["N", 0.8333, 0.5, 0.12], ["N", 0.0, 0.8333, 0.12], ["N", 1.0, 0.3333, 0.12], ["Ga", 0.1667, 0.6667, 0.1603], ["Ga", 0.3333, 1.0, 0.1603], ["Ga", 0.1667, 0.1667, 0.1603], ["Ga", 0.3333, 0.5, 0.1603], ["Ga", 0.5, 0.8333, 0.1603], ["Ga", 0.5, 0.3333, 0.1603], ["Ga", 0.6667, 0.6667, 0.1603], ["Ga", 0.8333, 1.0, 0.1603], ["Ga", 0.6667, 0.1667, 0.1603], ["Ga", 0.8333, 0.5, 0.1603], ["Ga", 0.0, 0.8333, 0.1603], ["Ga", 1.0, 0.3333, 0.1603], ["N", 0.0, 0.5, 0.1735], ["N", 0.1667, 0.8333, 0.1735], ["N", 0.0, 0.0, 0.1735], ["N", 0.1667, 0.3333, 0.1735], ["N", 0.3333, 0.6667, 0.1735], ["N", 0.3333, 0.1667, 0.1735], ["N", 0.5, 0.5, 0.1735], ["N", 0.6667, 0.8333, 0.1735], ["N", 0.5, 0.0, 0.1735], ["N", 0.6667, 0.3333, 0.1735], ["N", 0.8333, 0.6667, 0.1735], ["N", 0.8333, 0.1667, 0.1735], ["Ga", 0.0, 0.5, 0.2137], ["Ga", 0.1667, 0.8333, 0.2137], ["Ga", 0.0, 0.0, 0.2137], ["Ga", 0.1667, 0.3333, 0.2137], ["Ga", 0.3333, 0.6667, 0.2137], ["Ga", 0.3333, 0.1667, 0.2137], ["Ga", 0.5, 0.5, 0.2137], ["Ga", 0.6667, 0.8333, 0.2137], ["Ga", 0.5, 0.0, 0.2137], ["Ga", 0.6667, 0.3333, 0.2137], ["Ga", 0.8333, 0.6667, 0.2137], ["Ga", 0.8333, 0.1667, 0.2137], ["N", 0.1667, 0.6667, 0.2269], ["N", 0.3333, 1.0, 0.2269], ["N", 0.1667, 0.1667, 0.2269], ["N", 0.3333, 0.5, 0.2269], ["N", 0.5, 0.8333, 0.2269], ["N", 0.5, 0.3333, 0.2269], ["N", 0.6667, 0.6667, 0.2269], ["N", 0.8333, 1.0, 0.2269], ["N", 0.6667, 0.1667, 0.2269], ["N", 0.8333, 0.5, 0.2269], ["N", 0.0, 0.8333, 0.2269], ["N", 1.0, 0.3333, 0.2269], ["H", 0.3333, 1.0, 0.2479], ["H", 0.1667, 0.1667, 0.2479], ["H", 0.3333, 0.5, 0.2479], ["H", 0.5, 0.8333, 0.2479], ["H", 0.6667, 0.6667, 0.2479], ["H", 0.6667, 0.1667, 0.2479], ["H", 0.8333, 0.5, 0.2479], ["H", 0.0, 0.8333, 0.2479], ["H", 1.0, 0.3333, 0.2479], ["O", 0.2579, 0.6464, 0.673], ["Ca", 0.5422, 0.5538, 0.7612], ["Zr", 0.4501, 0.3434, 0.8275], ["O", 0.8155, 0.7905, 0.6763], ["O", 0.213, 0.6706, 0.7279], ["O", 0.8145, 0.6869, 0.6142], ["O", 0.8563, 0.5247, 0.6647], ["O", 0.7232, 0.2943, 0.7756], ["O", 0.8788, 0.9396, 0.9094], ["O", 0.946, 0.6945, 0.7203], ["O", 0.9931, 0.3912, 0.7296], ["Zr", 0.567, 0.2334, 0.7483], ["O", 0.4147, 0.1321, 0.8307], ["Zr", 0.3937, 0.3223, 0.7009], ["O", 0.4288, 0.3291, 0.7442], ["O", 0.8293, 0.6508, 0.9645], ["O", 0.2983, 0.3993, 0.9072], ["O", 0.1989, 0.1551, 0.7147], ["O", 0.2969, 0.3634, 0.845], ["Zr", 0.8696, 0.5132, 0.9415], ["Ca", 0.055, 0.9246, 0.6956], ["O", 0.5756, 0.4675, 0.6802], ["O", 0.2025, 0.0963, 0.8839], ["O", 0.1503, 0.8072, 0.6144], ["Ca", 0.0091, 0.8893, 0.8753], ["Zr", 0.9188, 0.0159, 0.8198], ["O", 0.0517, 0.0796, 0.6655], ["Zr", 0.1813, 0.2553, 0.8801], ["O", 0.1002, 0.5355, 0.7841], ["Zr", 0.2573, 0.0201, 0.8047], ["O", 0.5257, 0.2152, 0.9146], ["O", 0.3911, 0.6298, 0.7525], ["O", 0.0864, 0.9899, 0.8261], ["Zr", 0.0355, 0.6477, 0.8153], ["O", 0.5254, 0.8803, 0.7159], ["O", 0.8392, 0.177, 0.6173], ["Ca", 0.0457, 0.5697, 0.6953], ["Zr", 0.9361, 0.1029, 0.9424], ["O", 0.7123, 0.136, 0.8588], ["O", 0.433, 0.9605, 0.6589], ["O", 0.1271, 0.2929, 0.7642], ["O", 0.5571, 0.5111, 0.8048], ["O", 0.6281, 0.3828, 0.8503], ["O", 0.9487, 0.6952, 0.8471], ["Ca", 0.5315, 0.3274, 0.6411], ["O", 0.6966, 0.3523, 0.9626], ["O", 0.1201, 0.9899, 0.7687], ["O", 0.1046, 0.7832, 0.6663], ["O", 0.8227, 0.3669, 0.9134], ["Zr", 0.7116, 0.8732, 0.7023], ["O", 0.3472, 0.6523, 0.9596], ["Ca", 0.0473, 0.2344, 0.698], ["O", 0.5161, 0.01, 0.9597], ["Zr", 0.6544, 0.1778, 0.9357], ["Zr", 0.7979, 0.7647, 0.9341], ["O", 0.6605, 0.8594, 0.6156], ["O", 0.3148, 0.2314, 0.7949], ["O", 0.6892, 0.3208, 0.6137], ["Zr", 0.7521, 0.5962, 0.7031], ["O", 0.6922, 0.0407, 0.913], ["O", 0.3962, 0.3417, 0.9714], ["Ca", 0.8556, 0.1772, 0.7554], ["Zr", 0.1816, 0.1601, 0.6332], ["Ca", 0.8885, 0.5019, 0.7555], ["O", 0.6916, 0.7061, 0.7283], ["Zr", 0.1745, 0.4883, 0.7515], ["O", 0.8923, 0.6588, 0.9115], ["O", 0.6103, 0.6415, 0.9233], ["O", 0.8142, 0.913, 0.8539], ["O", 0.9814, 0.5219, 0.6163], ["O", 0.9964, 0.9771, 0.9612], ["O", 0.7153, 0.0085, 0.6731], ["O", 0.3301, 0.687, 0.6172], ["O", 0.8038, 0.856, 0.7951], ["O", 0.9998, 0.2148, 0.9062], ["Ca", 0.5305, 0.8208, 0.9373], ["O", 0.4047, 0.0617, 0.7669], ["Ca", 0.2818, 0.4866, 0.6456], ["Zr", 0.2746, 0.7894, 0.6458], ["O", 0.5299, 0.7009, 0.6797], ["Ca", 0.3426, 0.8286, 0.762], ["Ca", 0.7627, 0.2622, 0.8201], ["O", 0.8182, 0.1684, 0.9625], ["Ca", 0.902, 0.8213, 0.7587], ["O", 0.898, 0.17, 0.8011], ["Ca", 0.8582, 0.9855, 0.641], ["Ca", 0.8434, 0.4916, 0.8732], ["Zr", 0.5746, 0.077, 0.6927], ["Ca", 0.0995, 0.3601, 0.8189], ["O", 0.0202, 0.0001, 0.6122], ["O", 0.6927, 0.4467, 0.732], ["O", 0.968, 0.4593, 0.8345], ["Zr", 0.8263, 0.0745, 0.8797], ["O", 0.1643, 0.3129, 0.6147], ["Zr", 0.2246, 0.1863, 0.7566], ["O", 0.101, 0.2697, 0.9624], ["O", 0.7152, 0.859, 0.9613], ["O", 0.3439, 0.1527, 0.6148], ["Zr", 0.9582, 0.6766, 0.6363], ["Ca", 0.5235, 0.1576, 0.8712], ["Ca", 0.755, 0.6753, 0.8235], ["O", 0.4678, 0.177, 0.7043], ["O", 0.6753, 0.1562, 0.7279], ["Ca", 0.6153, 0.0317, 0.6306], ["O", 0.0032, 0.1869, 0.8527], ["O", 0.0159, 0.3695, 0.6655], ["Zr", 0.3837, 0.6674, 0.7073], ["O", 0.3176, 0.2982, 0.6618], ["O", 0.6755, 0.2207, 0.6628], ["O", 0.4858, 0.4898, 0.6173], ["O", 0.88, 0.0136, 0.7239], ["O", 0.2932, 0.4477, 0.7088], ["Ca", 0.4754, 0.3934, 0.9277], ["Zr", 0.8584, 0.3441, 0.6428], ["Ca", 0.6294, 0.6706, 0.6425], ["O", 0.0297, 0.5235, 0.9615], ["O", 0.8982, 0.6461, 0.7893], ["O", 0.2254, 0.8191, 0.804], ["Ca", 0.1835, 0.4602, 0.9372]]}, "structure_after_r2scan": {"lattice_angstrom": [[9.567, 5.524, 0.0], [-9.567, 5.524, 0.0], [0.0, 0.0, 48.608]], "sites_fractional": [["Ga", 0.9973, 0.5038, 0.5783], ["Ga", 0.1609, 0.8291, 0.5772], ["Ga", 0.0011, 0.9998, 0.5754], ["Ga", 0.1656, 0.3333, 0.5776], ["Ga", 0.3306, 0.6686, 0.5793], ["Ga", 0.336, 0.1678, 0.5774], ["Ga", 0.4955, 0.4987, 0.5801], ["Ga", 0.6669, 0.8354, 0.5787], ["Ga", 0.4976, 0.0003, 0.5676], ["Ga", 0.6689, 0.3373, 0.5775], ["Ga", 0.8266, 0.6695, 0.5763], ["Ga", 0.8357, 0.1679, 0.5791], ["N", 0.1653, 0.6654, 0.5642], ["N", 0.3281, 0.9972, 0.5636], ["N", 0.1699, 0.1692, 0.5634], ["N", 0.3315, 0.5028, 0.5652], ["N", 0.498, 0.8321, 0.5639], ["N", 0.5009, 0.335, 0.5645], ["N", 0.6595, 0.6668, 0.5643], ["N", 0.8329, 0.0021, 0.5642], ["N", 0.6682, 0.1673, 0.5639], ["N", 0.8332, 0.5047, 0.5638], ["N", 0.9979, 0.8315, 0.5631], ["N", 0.9982, 0.3362, 0.5653], ["Ga", 0.1665, 0.6658, 0.5243], ["Ga", 0.3297, 0.9997, 0.5228], ["Ga", 0.1672, 0.1676, 0.5238], ["Ga", 0.3335, 0.5003, 0.5249], ["Ga", 0.4997, 0.8299, 0.5232], ["Ga", 0.5003, 0.3346, 0.5245], ["Ga", 0.6651, 0.666, 0.5244], ["Ga", 0.833, 0.0004, 0.5242], ["Ga", 0.6701, 0.1697, 0.5231], ["Ga", 0.8341, 0.5013, 0.524], ["Ga", 0.9993, 0.8326, 0.5235], ["Ga", 0.0002, 0.3342, 0.5246], ["N", 0.0, 0.5, 0.5106], ["N", 0.1667, 0.8333, 0.5106], ["N", 0.0, 0.0, 0.5106], ["N", 0.1667, 0.3333, 0.5106], ["N", 0.3333, 0.6667, 0.5106], ["N", 0.3333, 0.1667, 0.5106], ["N", 0.5, 0.5, 0.5106], ["N", 0.6667, 0.8333, 0.5106], ["N", 0.5, 0.0, 0.5106], ["N", 0.6667, 0.3333, 0.5106], ["N", 0.8333, 0.6667, 0.5106], ["N", 0.8333, 0.1667, 0.5106], ["Ga", 0.0, 0.5, 0.4704], ["Ga", 0.1667, 0.8333, 0.4704], ["Ga", 0.0, 0.0, 0.4704], ["Ga", 0.1667, 0.3333, 0.4704], ["Ga", 0.3333, 0.6667, 0.4704], ["Ga", 0.3333, 0.1667, 0.4704], ["Ga", 0.5, 0.5, 0.4704], ["Ga", 0.6667, 0.8333, 0.4704], ["Ga", 0.5, 0.0, 0.4704], ["Ga", 0.6667, 0.3333, 0.4704], ["Ga", 0.8333, 0.6667, 0.4704], ["Ga", 0.8333, 0.1667, 0.4704], ["N", 0.1667, 0.6667, 0.4572], ["N", 0.3333, 1.0, 0.4572], ["N", 0.1667, 0.1667, 0.4572], ["N", 0.3333, 0.5, 0.4572], ["N", 0.5, 0.8333, 0.4572], ["N", 0.5, 0.3333, 0.4572], ["N", 0.6667, 0.6667, 0.4572], ["N", 0.8333, 1.0, 0.4572], ["N", 0.6667, 0.1667, 0.4572], ["N", 0.8333, 0.5, 0.4572], ["N", 0.0, 0.8333, 0.4572], ["N", 1.0, 0.3333, 0.4572], ["Ga", 0.1667, 0.6667, 0.4169], ["Ga", 0.3333, 1.0, 0.4169], ["Ga", 0.1667, 0.1667, 0.4169], ["Ga", 0.3333, 0.5, 0.4169], ["Ga", 0.5, 0.8333, 0.4169], ["Ga", 0.5, 0.3333, 0.4169], ["Ga", 0.6667, 0.6667, 0.4169], ["Ga", 0.8333, 1.0, 0.4169], ["Ga", 0.6667, 0.1667, 0.4169], ["Ga", 0.8333, 0.5, 0.4169], ["Ga", 0.0, 0.8333, 0.4169], ["Ga", 1.0, 0.3333, 0.4169], ["N", 0.0, 0.5, 0.4038], ["N", 0.1667, 0.8333, 0.4038], ["N", 0.0, 0.0, 0.4038], ["N", 0.1667, 0.3333, 0.4038], ["N", 0.3333, 0.6667, 0.4038], ["N", 0.3333, 0.1667, 0.4038], ["N", 0.5, 0.5, 0.4038], ["N", 0.6667, 0.8333, 0.4038], ["N", 0.5, 0.0, 0.4038], ["N", 0.6667, 0.3333, 0.4038], ["N", 0.8333, 0.6667, 0.4038], ["N", 0.8333, 0.1667, 0.4038], ["Ga", 0.0, 0.5, 0.3635], ["Ga", 0.1667, 0.8333, 0.3635], ["Ga", 0.0, 0.0, 0.3635], ["Ga", 0.1667, 0.3333, 0.3635], ["Ga", 0.3333, 0.6667, 0.3635], ["Ga", 0.3333, 0.1667, 0.3635], ["Ga", 0.5, 0.5, 0.3635], ["Ga", 0.6667, 0.8333, 0.3635], ["Ga", 0.5, 0.0, 0.3635], ["Ga", 0.6667, 0.3333, 0.3635], ["Ga", 0.8333, 0.6667, 0.3635], ["Ga", 0.8333, 0.1667, 0.3635], ["N", 0.1667, 0.6667, 0.3503], ["N", 0.3333, 1.0, 0.3503], ["N", 0.1667, 0.1667, 0.3503], ["N", 0.3333, 0.5, 0.3503], ["N", 0.5, 0.8333, 0.3503], ["N", 0.5, 0.3333, 0.3503], ["N", 0.6667, 0.6667, 0.3503], ["N", 0.8333, 1.0, 0.3503], ["N", 0.6667, 0.1667, 0.3503], ["N", 0.8333, 0.5, 0.3503], ["N", 0.0, 0.8333, 0.3503], ["N", 1.0, 0.3333, 0.3503], ["H", 0.3333, 1.0, 0.3293], ["H", 0.1667, 0.1667, 0.3293], ["H", 0.3333, 0.5, 0.3293], ["H", 0.5, 0.8333, 0.3293], ["H", 0.6667, 0.6667, 0.3293], ["H", 0.6667, 0.1667, 0.3293], ["H", 0.8333, 0.5, 0.3293], ["H", 0.0, 0.8333, 0.3293], ["H", 1.0, 0.3333, 0.3293], ["Ga", 0.0075, 0.5028, 0.0], ["Ga", 0.1698, 0.8367, 0.006], ["Ga", 0.0028, 0.9972, 0.9988], ["Ga", 0.1598, 0.3213, 0.9982], ["Ga", 0.3382, 0.6637, 0.9971], ["Ga", 0.3443, 0.1916, 0.9989], ["Ga", 0.4872, 0.4809, 0.9998], ["Ga", 0.6744, 0.8367, 0.9987], ["Ga", 0.5036, 0.0009, 0.9976], ["Ga", 0.6732, 0.335, 0.0012], ["Ga", 0.8295, 0.6617, 0.0021], ["Ga", 0.8333, 0.1689, 0.0005], ["N", 0.1746, 0.6711, 0.0128], ["N", 0.337, 0.0097, 0.0104], ["N", 0.1678, 0.1622, 0.0131], ["N", 0.3265, 0.493, 0.0124], ["N", 0.5032, 0.8336, 0.0116], ["N", 0.5127, 0.3348, 0.0162], ["N", 0.6585, 0.66, 0.0119], ["N", 0.8388, 0.0025, 0.0132], ["N", 0.6658, 0.1648, 0.0135], ["N", 0.8406, 0.501, 0.014], ["N", 0.9992, 0.8305, 0.0136], ["N", 0.001, 0.3349, 0.0134], ["Ga", 0.168, 0.6653, 0.0536], ["Ga", 0.3367, 0.0044, 0.0528], ["Ga", 0.1666, 0.1664, 0.053], ["Ga", 0.3318, 0.4987, 0.0525], ["Ga", 0.5005, 0.8332, 0.0521], ["Ga", 0.5018, 0.3339, 0.0547], ["Ga", 0.6638, 0.6654, 0.0527], ["Ga", 0.8339, 0.0005, 0.053], ["Ga", 0.6666, 0.1664, 0.0532], ["Ga", 0.8341, 0.4993, 0.0537], ["Ga", 0.9987, 0.8337, 0.0541], ["Ga", 0.0003, 0.3332, 0.0531], ["N", 0.0, 0.5, 0.0666], ["N", 0.1667, 0.8333, 0.0666], ["N", 0.0, 0.0, 0.0666], ["N", 0.1667, 0.3333, 0.0666], ["N", 0.3333, 0.6667, 0.0666], ["N", 0.3333, 0.1667, 0.0666], ["N", 0.5, 0.5, 0.0666], ["N", 0.6667, 0.8333, 0.0666], ["N", 0.5, 0.0, 0.0666], ["N", 0.6667, 0.3333, 0.0666], ["N", 0.8333, 0.6667, 0.0666], ["N", 0.8333, 0.1667, 0.0666], ["Ga", 0.0, 0.5, 0.1069], ["Ga", 0.1667, 0.8333, 0.1069], ["Ga", 0.0, 0.0, 0.1069], ["Ga", 0.1667, 0.3333, 0.1069], ["Ga", 0.3333, 0.6667, 0.1069], ["Ga", 0.3333, 0.1667, 0.1069], ["Ga", 0.5, 0.5, 0.1069], ["Ga", 0.6667, 0.8333, 0.1069], ["Ga", 0.5, 0.0, 0.1069], ["Ga", 0.6667, 0.3333, 0.1069], ["Ga", 0.8333, 0.6667, 0.1069], ["Ga", 0.8333, 0.1667, 0.1069], ["N", 0.1667, 0.6667, 0.12], ["N", 0.3333, 1.0, 0.12], ["N", 0.1667, 0.1667, 0.12], ["N", 0.3333, 0.5, 0.12], ["N", 0.5, 0.8333, 0.12], ["N", 0.5, 0.3333, 0.12], ["N", 0.6667, 0.6667, 0.12], ["N", 0.8333, 1.0, 0.12], ["N", 0.6667, 0.1667, 0.12], ["N", 0.8333, 0.5, 0.12], ["N", 0.0, 0.8333, 0.12], ["N", 1.0, 0.3333, 0.12], ["Ga", 0.1667, 0.6667, 0.1603], ["Ga", 0.3333, 1.0, 0.1603], ["Ga", 0.1667, 0.1667, 0.1603], ["Ga", 0.3333, 0.5, 0.1603], ["Ga", 0.5, 0.8333, 0.1603], ["Ga", 0.5, 0.3333, 0.1603], ["Ga", 0.6667, 0.6667, 0.1603], ["Ga", 0.8333, 1.0, 0.1603], ["Ga", 0.6667, 0.1667, 0.1603], ["Ga", 0.8333, 0.5, 0.1603], ["Ga", 0.0, 0.8333, 0.1603], ["Ga", 1.0, 0.3333, 0.1603], ["N", 0.0, 0.5, 0.1735], ["N", 0.1667, 0.8333, 0.1735], ["N", 0.0, 0.0, 0.1735], ["N", 0.1667, 0.3333, 0.1735], ["N", 0.3333, 0.6667, 0.1735], ["N", 0.3333, 0.1667, 0.1735], ["N", 0.5, 0.5, 0.1735], ["N", 0.6667, 0.8333, 0.1735], ["N", 0.5, 0.0, 0.1735], ["N", 0.6667, 0.3333, 0.1735], ["N", 0.8333, 0.6667, 0.1735], ["N", 0.8333, 0.1667, 0.1735], ["Ga", 0.0, 0.5, 0.2137], ["Ga", 0.1667, 0.8333, 0.2137], ["Ga", 0.0, 0.0, 0.2137], ["Ga", 0.1667, 0.3333, 0.2137], ["Ga", 0.3333, 0.6667, 0.2137], ["Ga", 0.3333, 0.1667, 0.2137], ["Ga", 0.5, 0.5, 0.2137], ["Ga", 0.6667, 0.8333, 0.2137], ["Ga", 0.5, 0.0, 0.2137], ["Ga", 0.6667, 0.3333, 0.2137], ["Ga", 0.8333, 0.6667, 0.2137], ["Ga", 0.8333, 0.1667, 0.2137], ["N", 0.1667, 0.6667, 0.2269], ["N", 0.3333, 1.0, 0.2269], ["N", 0.1667, 0.1667, 0.2269], ["N", 0.3333, 0.5, 0.2269], ["N", 0.5, 0.8333, 0.2269], ["N", 0.5, 0.3333, 0.2269], ["N", 0.6667, 0.6667, 0.2269], ["N", 0.8333, 1.0, 0.2269], ["N", 0.6667, 0.1667, 0.2269], ["N", 0.8333, 0.5, 0.2269], ["N", 0.0, 0.8333, 0.2269], ["N", 1.0, 0.3333, 0.2269], ["H", 0.3333, 1.0, 0.2479], ["H", 0.1667, 0.1667, 0.2479], ["H", 0.3333, 0.5, 0.2479], ["H", 0.5, 0.8333, 0.2479], ["H", 0.6667, 0.6667, 0.2479], ["H", 0.6667, 0.1667, 0.2479], ["H", 0.8333, 0.5, 0.2479], ["H", 0.0, 0.8333, 0.2479], ["H", 1.0, 0.3333, 0.2479], ["O", 0.2476, 0.635, 0.6728], ["Ca", 0.5329, 0.5458, 0.7616], ["Zr", 0.4362, 0.3346, 0.8279], ["O", 0.8078, 0.7848, 0.6771], ["O", 0.2056, 0.663, 0.7277], ["O", 0.815, 0.6876, 0.6143], ["O", 0.8474, 0.5196, 0.6647], ["O", 0.7127, 0.2851, 0.7758], ["O", 0.8695, 0.9313, 0.9095], ["O", 0.9365, 0.6851, 0.7209], ["O", 0.9847, 0.3851, 0.7302], ["Zr", 0.5573, 0.2252, 0.7486], ["O", 0.4009, 0.1233, 0.8314], ["Zr", 0.3857, 0.3143, 0.7016], ["O", 0.4189, 0.3197, 0.745], ["O", 0.8245, 0.6478, 0.9648], ["O", 0.286, 0.391, 0.9079], ["O", 0.1912, 0.1473, 0.715], ["O", 0.285, 0.3568, 0.8458], ["Zr", 0.8613, 0.5073, 0.9418], ["Ca", 0.0463, 0.9178, 0.6959], ["O", 0.5683, 0.4585, 0.6809], ["O", 0.1941, 0.0903, 0.8844], ["O", 0.1456, 0.8049, 0.6147], ["Ca", 0.001, 0.8834, 0.8744], ["Zr", 0.9045, 0.0031, 0.8199], ["O", 0.0479, 0.0753, 0.6657], ["Zr", 0.1697, 0.2473, 0.8805], ["O", 0.0924, 0.5283, 0.7845], ["Zr", 0.2449, 0.0109, 0.8051], ["O", 0.5188, 0.2101, 0.9152], ["O", 0.3821, 0.6228, 0.7533], ["O", 0.0723, 0.9773, 0.8268], ["Zr", 0.0259, 0.6373, 0.8155], ["O", 0.5181, 0.8709, 0.7161], ["O", 0.8284, 0.1704, 0.6173], ["Ca", 0.0362, 0.5595, 0.6954], ["Zr", 0.9254, 0.0938, 0.9426], ["O", 0.6997, 0.1289, 0.8597], ["O", 0.4242, 0.9504, 0.6599], ["O", 0.115, 0.2837, 0.7644], ["O", 0.5453, 0.5013, 0.8051], ["O", 0.6125, 0.3756, 0.8515], ["O", 0.9391, 0.684, 0.8477], ["Ca", 0.5258, 0.3202, 0.642], ["O", 0.6903, 0.3478, 0.963], ["O", 0.1083, 0.9812, 0.7691], ["O", 0.097, 0.7765, 0.6668], ["O", 0.8171, 0.3605, 0.9141], ["Zr", 0.7025, 0.8646, 0.7027], ["O", 0.3413, 0.647, 0.9601], ["Ca", 0.0401, 0.2287, 0.6981], ["O", 0.5104, 0.0059, 0.9601], ["Zr", 0.6481, 0.1724, 0.9359], ["Zr", 0.7897, 0.7575, 0.934], ["O", 0.6594, 0.8528, 0.6158], ["O", 0.2994, 0.2223, 0.7957], ["O", 0.6878, 0.3299, 0.6139], ["Zr", 0.7441, 0.5881, 0.7033], ["O", 0.6854, 0.0334, 0.914], ["O", 0.3921, 0.3398, 0.9717], ["Ca", 0.848, 0.17, 0.7554], ["Zr", 0.1778, 0.1599, 0.6336], ["Ca", 0.8787, 0.4932, 0.7558], ["O", 0.6807, 0.6971, 0.7284], ["Zr", 0.1671, 0.4812, 0.7517], ["O", 0.877, 0.6482, 0.9117], ["O", 0.5986, 0.6364, 0.9248], ["O", 0.7995, 0.9037, 0.8541], ["O", 0.9814, 0.518, 0.6169], ["O", 0.9915, 0.9727, 0.9614], ["O", 0.7079, 0.0014, 0.6735], ["O", 0.3332, 0.6919, 0.617], ["O", 0.7908, 0.8428, 0.7955], ["O", 0.9888, 0.2057, 0.9065], ["Ca", 0.5245, 0.8135, 0.9374], ["O", 0.3952, 0.0546, 0.7676], ["Ca", 0.2968, 0.492, 0.6451], ["Zr", 0.2665, 0.7815, 0.6463], ["O", 0.5184, 0.6907, 0.6789], ["Ca", 0.3342, 0.8207, 0.7624], ["Ca", 0.7499, 0.2496, 0.82], ["O", 0.8122, 0.1653, 0.9628], ["Ca", 0.8919, 0.8118, 0.7589], ["O", 0.8829, 0.1569, 0.8015], ["Ca", 0.8553, 0.9839, 0.6415], ["Ca", 0.8305, 0.4797, 0.8731], ["Zr", 0.5671, 0.0697, 0.693], ["Ca", 0.0865, 0.348, 0.8187], ["O", 0.0162, 0.0031, 0.6122], ["O", 0.6825, 0.4392, 0.7326], ["O", 0.9551, 0.4476, 0.8345], ["Zr", 0.8154, 0.0666, 0.8797], ["O", 0.1643, 0.3159, 0.6153], ["Zr", 0.2135, 0.1776, 0.757], ["O", 0.092, 0.263, 0.9629], ["O", 0.7133, 0.8601, 0.9614], ["O", 0.3395, 0.1514, 0.615], ["Zr", 0.954, 0.6701, 0.6363], ["Ca", 0.5094, 0.1509, 0.8716], ["Ca", 0.7436, 0.6622, 0.8239], ["O", 0.4594, 0.1686, 0.7048], ["O", 0.6664, 0.1469, 0.7283], ["Ca", 0.6063, 0.0143, 0.6319], ["O", 0.9917, 0.1751, 0.853], ["O", 0.9951, 0.356, 0.6672], ["Zr", 0.3749, 0.6591, 0.7073], ["O", 0.3124, 0.2955, 0.6623], ["O", 0.6627, 0.2111, 0.6623], ["O", 0.4841, 0.4886, 0.6174], ["O", 0.8709, 0.0034, 0.7243], ["O", 0.2859, 0.44, 0.71], ["Ca", 0.4652, 0.3873, 0.9275], ["Zr", 0.8469, 0.3369, 0.6429], ["Ca", 0.6315, 0.6673, 0.6428], ["O", 0.0236, 0.5214, 0.9618], ["O", 0.8881, 0.636, 0.7899], ["O", 0.2149, 0.8111, 0.8048], ["Ca", 0.1742, 0.4537, 0.9377]]}, "definitions": "The barrier for holes is the channel's valence edge less the insulator's, and that for electrons is the insulator's conduction edge less the channel's. By our own rule, the glass's valence edge passes over one filled level for every 20 anions, which in oxides usually puts it 0.2 to 0.7 eV under the highest, and with nitrogen can put it further. Its conduction edge passes over up to as many empty levels that are spread over fewer than ten atoms.", "run_times": ["r²SCAN and HSE06 on the channel's crystal (4 atoms): 11 s on 16 vCPUs (Intel Xeon).", "melt, quench and vibrations of the glass with PET-MAD, 6 runs (105 atoms): 1,659 to 1,747 s each on 4 vCPUs (AMD EPYC).", "r²SCAN relaxation of the glass in the DFT code, 6 runs (105 atoms): 138 to 1,186 s each on 16 vCPUs (AMD EPYC, Intel Xeon).", "levels of the glass in the DFT code, once with HSE06 and twice with dielectric-dependent PBE0, 6 runs (105 atoms): 215 to 471 s each on 16 vCPUs (AMD EPYC, Intel Xeon).", "melt and quench of the insulator on the channel with PET-MAD, 10 runs (287 atoms): 703 to 1,582 s each on 16 vCPUs (AMD EPYC, Intel Xeon).", "r²SCAN relaxation of the stack in the DFT code, 10 runs (377 atoms): 319 to 1,016 s each on 16 vCPUs (AMD EPYC, Intel Xeon)."]}